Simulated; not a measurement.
{"formula": "Ti2MnCu", "space_group": "Fm-3m", "property": "plasma frequency and Fermi velocity", "method": {"name": "r²SCAN", "program": "The DFT code and BoltzTraP2 26.3.1", "known_error": "In our tests on 28 metals, its plasma frequencies missed the measured ones by 13% in the median and were mostly too high, most of all in the magnets Fe and FeSn, at 1.7 and 2.6 times the measured."}, "notes": ["BoltzTraP2 interpolated the bands from 145 irreducible k-points. The sums over the Fermi surface are at 300 K, without spin–orbit coupling. The plasma frequency is Drude's, unscreened. All electrons are taken to have one mean free path λ, which isn't calculated. Correlations that make electrons heavier are left out."], "structure": {"cell": {"a": 6.007}, "sites": [["Ti", "8c", 0.25, 0.25, 0.25], ["Mn", "4a", 0, 0, 0], ["Cu", "4b", 0.5, 0.5, 0.5]], "relaxed_in": "r²SCAN", "starting_structure": "a calculated one from the Alexandria database"}, "values": {"plasma_frequency_eV": 4.26, "rms_fermi_velocity_1e5_m_per_s": 3.27, "resistivity_times_mean_free_path_1e-16_ohm_m2": 9.1}, "ground_state": {"method": "r²SCAN", "program": "dft", "energy_above_hull_meV_per_atom": 73, "magnetic_order": "none"}, "notes_on_the_results": {"notes": ["On their own k-mesh, these sums have 0.88 states per eV and atom at the Fermi level.", "The remaining notes are on the crystal's structure and ground state.", "Another structure of this formula, one from OQMD in space group P4/mmm, lies 58 meV per atom below the crystal."]}, "run_times": {"this_property": ["r²SCAN single point with band energies, 3 runs (4 atoms, 9×9×9 k-mesh): from 7 s (bands at 56 k-points) to 11 s (bands at 320 k-points) on 4 vCPUs (Intel Xeon), summing to 27 s.", "BoltzTraP2, band interpolation and Boltzmann transport, 2 runs (4 atoms, 4 bands): 4 s (56 irreducible k-points) and 4 s (145 irreducible k-points) on 4 vCPUs (AMD EPYC).", "Together these used 2.3 vCPU-minutes."]}}